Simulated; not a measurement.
{"formula": "Sr2Pd3Ga4Sn", "space_group": "P-4m2", "property": "Bader charges", "method": {"name": "r²SCAN, with Bader's analysis of the density", "program": "our DFT code", "known_error": "In our tests on over 100 crystals, our DFT code's and VASP's mean charges of an element differed by 0.01 e in the median, and by about 0.3 e at most, in perchlorates, where our DFT code's match a calculation with all the electrons."}, "notes": ["Sites are numbered by element in the order of the structure's list, and are given only where an element's atoms differ by 0.05 e or more.", "A Bader charge is not an oxidation state: in a salt it's usually smaller, and in an alloy it also counts how the atoms share the space.", "Our own script averages the atoms' charges, and gives any maximum of the density on a bond between two like atoms of a non-metal or metalloid to those atoms.", "Electrons between the atoms, as in an electride, count as an atom's unless the density has a maximum there.", "The values leave out spin–orbit coupling."], "values": {"mean_charges_e": {"Sr": 1.4, "Pd": -0.95, "Ga": 0.06, "Sn": -0.16}, "charges_of_unlike_sites_e": {"Pd1": -0.76, "Pd2": -1.05, "Ga1": 0.22, "Ga2": 0.22, "Ga3": -0.11}, "mean_basin_volumes_Å3": {"Sr": 18.7, "Pd": 24.0, "Ga": 18.5, "Sn": 25.1}}, "structure": {"cell": {"a": 4.371, "c": 10.913}, "sites": [["Sr", "2g", 0, 0.5, 0.2582], ["Pd", "1a", 0, 0, 0], ["Pd", "2g", 0, 0.5, 0.6203], ["Ga", "1c", 0.5, 0.5, 0.5], ["Ga", "1d", 0, 0, 0.5], ["Ga", "2g", 0, 0.5, 0.8517], ["Sn", "1b", 0.5, 0.5, 0]], "relaxed_in": "r²SCAN", "starting_structure": "a calculated one from the Alexandria database"}, "ground_state": {"method": "r²SCAN", "program": "our DFT code", "energy_above_hull_meV_per_atom": 45, "magnetic_order": "none"}, "run_times": {"this_property": ["Our DFT code, r²SCAN single point with Bader charges (10 atoms, 432 k-points): 40 s on 4 vCPUs (AMD EPYC)."]}}